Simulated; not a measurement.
{"series": "A metal's adatom takes a ligand from the terrace and desorbs (the metal and its face: Ru on Ru(0001); the element that it takes: Cl; its other ligands, which are O atoms: 0; the atoms of that element on the cell's terrace: 4)", "what_changes": "the atoms of that element that it already has", "about": "These values are gathered from the members' own records, and the series may have further members that aren't given here. A pair of members is compared in the methods that have both. The methods disagree on it if two put it in opposite orders, each by more than any stated margin, and it's otherwise too close to tell if one is within that margin. Signs are counted likewise. A percentage is null where the mean size is within the margin. Agreement between methods doesn't show that they're right.", "quantities": [{"quantity": "the barrier to the ligand's uptake, from the lowest earlier minimum, in eV", "methods_and_checks": ["Plane-wave PAW DFT on slabs in the DFT code, with no zero-point terms. A learned potential proposed the structures, r²SCAN+rVV10 converged them, and any other method is a single point on those. This sort of step hasn't been checked against measurements. In a related check of 14 measured bonds of H, O, Cl and I atoms to metals, r²SCAN+rVV10 overbound by a mean 12% (28% in the four with a halogen), where RPBE erred by 5%. RPBE has no dispersion term, so can put a state that dispersion binds, as it does a large adsorbed molecule, far too high. The methods' agreement is therefore also counted without it. Each member's path starts from just one arrangement. So a difference of several tenths of an eV, or as much as a barrier itself, may only reflect the side from which the ligand comes, or a missed path."], "members": [{"member": "1", "note": "Its own record lists a doubt. The barrier counts from before a move of 2.6 Å to the path's start, whose own saddle wasn't located. Its path ends 0.70 eV above the lowest adsorbed product found. ", "r²SCAN+rVV10": 0.51, "rev-vdW-DF2": 0.48, "RPBE": 0.47}, {"member": "2", "note": "Another ligand's bond also changes on the way, so the path isn't that of this uptake alone."}, {"member": "3", "note": "Its own record lists a doubt. It counts from a form of the surface 0.24 eV below the prepared one. The barrier's saddle is that of the approach across the terrace, with the new bond's atoms still 3.8 Å apart. The barrier counts from before a move of 1.8 Å to the path's start, whose own saddle wasn't located. Its path ends 0.15 eV above the lowest adsorbed product found. ", "r²SCAN+rVV10": 0.37, "rev-vdW-DF2": 0.28, "RPBE": 0.37}], "agreement": {"margin": 0.03, "all methods but RPBE": {"on_each_member's_sign": {"agree": 2, "disagree": 0}, "on_each_pair's_order": {"agree": 1, "disagree": 0}}, "all methods": {"on_each_member's_sign": {"agree": 2, "disagree": 0}, "on_each_pair's_order": {"agree": 1, "disagree": 0}}, "rev-vdW-DF2 against r²SCAN+rVV10": {"on_each_member's_sign": {"agree": 2, "disagree": 0}, "on_each_pair's_order": {"agree": 1, "disagree": 0}, "mean_difference": -0.06, "mean_absolute_difference_as_percent_of_the_mean_size": 13.6, "mean_absolute_difference_in_changes_between_members_as_percent_of_their_mean_size": 42.9}, "RPBE against r²SCAN+rVV10": {"on_each_member's_sign": {"agree": 2, "disagree": 0}, "on_each_pair's_order": {"agree": 1, "disagree": 0}, "mean_difference": -0.02, "mean_absolute_difference_as_percent_of_the_mean_size": 4.5, "mean_absolute_difference_in_changes_between_members_as_percent_of_their_mean_size": 28.6}}}, {"quantity": "the reaction energy of the ligand's uptake, to the lowest adsorbed product found, in eV", "methods_and_checks": ["Plane-wave PAW DFT on slabs in the DFT code, with no zero-point terms. A learned potential proposed the structures, r²SCAN+rVV10 converged them, and any other method is a single point on those. This sort of step hasn't been checked against measurements. In a related check of 14 measured bonds of H, O, Cl and I atoms to metals, r²SCAN+rVV10 overbound by a mean 12% (28% in the four with a halogen), where RPBE erred by 5%. RPBE has no dispersion term, so can put a state that dispersion binds, as it does a large adsorbed molecule, far too high. The methods' agreement is therefore also counted without it."], "members": [{"member": "1", "note": "Its own record lists a doubt.", "r²SCAN+rVV10": -0.2, "rev-vdW-DF2": -0.15, "RPBE": 0.04}, {"member": "2", "note": "Its own record lists a doubt.", "r²SCAN+rVV10": 0.52, "rev-vdW-DF2": 0.64, "RPBE": 0.58}, {"member": "3", "note": "Its own record lists a doubt. It counts from a form of the surface 0.24 eV below the prepared one.", "r²SCAN+rVV10": -0.17, "rev-vdW-DF2": -0.3, "RPBE": -0.22}], "agreement": {"margin": 0.03, "all methods but RPBE": {"on_each_member's_sign": {"agree": 3, "disagree": 0}, "on_each_pair's_order": {"agree": 2, "disagree": 0, "too_close_to_tell": 1}}, "all methods": {"on_each_member's_sign": {"agree": 2, "disagree": 1}, "on_each_pair's_order": {"agree": 2, "disagree": 0, "too_close_to_tell": 1}}, "rev-vdW-DF2 against r²SCAN+rVV10": {"on_each_member's_sign": {"agree": 3, "disagree": 0}, "on_each_pair's_order": {"agree": 2, "disagree": 0, "too_close_to_tell": 1}, "mean_difference": 0.0133, "mean_absolute_difference_as_percent_of_the_mean_size": 33.7, "mean_absolute_difference_in_changes_between_members_as_percent_of_their_mean_size": 34.7}, "RPBE against r²SCAN+rVV10": {"on_each_member's_sign": {"agree": 2, "disagree": 1}, "on_each_pair's_order": {"agree": 2, "disagree": 0, "too_close_to_tell": 1}, "mean_difference": 0.0833, "mean_absolute_difference_as_percent_of_the_mean_size": 39.3, "mean_absolute_difference_in_changes_between_members_as_percent_of_their_mean_size": 40.3}}}, {"quantity": "the desorption energy of the lowest adsorbed product found, in eV", "methods_and_checks": ["Plane-wave PAW DFT on slabs in the DFT code, with no zero-point terms. A learned potential proposed the structures, r²SCAN+rVV10 converged them, and any other method is a single point on those. This sort of step hasn't been checked against measurements. In a related check of 14 measured bonds of H, O, Cl and I atoms to metals, r²SCAN+rVV10 overbound by a mean 12% (28% in the four with a halogen), where RPBE erred by 5%. RPBE has no dispersion term, so can put a state that dispersion binds, as it does a large adsorbed molecule, far too high. The methods' agreement is therefore also counted without it."], "members": [{"member": "1", "note": "Its own record lists a doubt.", "r²SCAN+rVV10": 5.02, "rev-vdW-DF2": 5.25, "RPBE": 3.39}, {"member": "2", "note": "Its own record lists a doubt.", "r²SCAN+rVV10": 5.48, "rev-vdW-DF2": 5.25, "RPBE": 3.18}, {"member": "3", "note": "Its own record lists a doubt.", "r²SCAN+rVV10": 6.55, "rev-vdW-DF2": 6.26, "RPBE": 3.72}], "agreement": {"margin": 0.03, "all methods but RPBE": {"on_each_member's_sign": {"agree": 3, "disagree": 0}, "on_each_pair's_order": {"agree": 2, "disagree": 0, "too_close_to_tell": 1}}, "all methods": {"on_each_member's_sign": {"agree": 3, "disagree": 0}, "on_each_pair's_order": {"agree": 2, "disagree": 1}}, "rev-vdW-DF2 against r²SCAN+rVV10": {"on_each_member's_sign": {"agree": 3, "disagree": 0}, "on_each_pair's_order": {"agree": 2, "disagree": 0, "too_close_to_tell": 1}, "mean_difference": -0.0967, "mean_absolute_difference_as_percent_of_the_mean_size": 4.4, "mean_absolute_difference_in_changes_between_members_as_percent_of_their_mean_size": 34.0}, "RPBE against r²SCAN+rVV10": {"on_each_member's_sign": {"agree": 3, "disagree": 0}, "on_each_pair's_order": {"agree": 2, "disagree": 1}, "mean_difference": -2.25, "mean_absolute_difference_as_percent_of_the_mean_size": 39.6, "mean_absolute_difference_in_changes_between_members_as_percent_of_their_mean_size": 78.4}}}, {"quantity": "the reaction energy, to the product in the gas, in eV", "methods_and_checks": ["Plane-wave PAW DFT on slabs in the DFT code, with no zero-point terms. A learned potential proposed the structures, r²SCAN+rVV10 converged them, and any other method is a single point on those. This sort of step hasn't been checked against measurements. In a related check of 14 measured bonds of H, O, Cl and I atoms to metals, r²SCAN+rVV10 overbound by a mean 12% (28% in the four with a halogen), where RPBE erred by 5%. RPBE has no dispersion term, so can put a state that dispersion binds, as it does a large adsorbed molecule, far too high. The methods' agreement is therefore also counted without it."], "members": [{"member": "1", "note": "Its own record lists a doubt.", "r²SCAN+rVV10": 4.82, "rev-vdW-DF2": 5.1, "RPBE": 3.43}, {"member": "2", "note": "Its own record lists a doubt.", "r²SCAN+rVV10": 5.99, "rev-vdW-DF2": 5.89, "RPBE": 3.76}, {"member": "3", "note": "Its own record lists a doubt. It counts from a form of the surface 0.24 eV below the prepared one.", "r²SCAN+rVV10": 6.38, "rev-vdW-DF2": 5.96, "RPBE": 3.51}], "agreement": {"margin": 0.03, "all methods but RPBE": {"on_each_member's_sign": {"agree": 3, "disagree": 0}, "on_each_pair's_order": {"agree": 3, "disagree": 0}}, "all methods": {"on_each_member's_sign": {"agree": 3, "disagree": 0}, "on_each_pair's_order": {"agree": 2, "disagree": 1}}, "rev-vdW-DF2 against r²SCAN+rVV10": {"on_each_member's_sign": {"agree": 3, "disagree": 0}, "on_each_pair's_order": {"agree": 3, "disagree": 0}, "mean_difference": -0.08, "mean_absolute_difference_as_percent_of_the_mean_size": 4.7, "mean_absolute_difference_in_changes_between_members_as_percent_of_their_mean_size": 44.9}, "RPBE against r²SCAN+rVV10": {"on_each_member's_sign": {"agree": 3, "disagree": 0}, "on_each_pair's_order": {"agree": 2, "disagree": 1}, "mean_difference": -2.16, "mean_absolute_difference_as_percent_of_the_mean_size": 37.8, "mean_absolute_difference_in_changes_between_members_as_percent_of_their_mean_size": 94.9}}}]}